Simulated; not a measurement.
{"formula": "CaPu(PO4)2", "space_group": "C2/m", "property": "band gap", "method": {"name": "HSE06, without phonons or spin–orbit coupling", "program": "dft", "known_error": "We have no test on such magnets, and in our tests on four magnetic dioxides of actinides HSE06 missed the measured gap by 0.3 eV on average."}, "notes": ["The least direct gap is taken within one spin.", "HSE06 with spin–orbit coupling isn't set up here for magnets.", "Spin–orbit coupling, which is left out, splits a partly filled f shell, and may change this gap markedly.", "Coordinates of k are in the reciprocal axes of the conventional cell.", "The remaining notes are on the crystal's structure and ground state.", "A partly filled 5f shell has several states in r²SCAN, and a calculation can end in one that is up to 0.1 eV per atom above the lowest, with another gap and another ranking of the magnetic orders.", "r²SCAN puts the filled 5f levels of plutonium too high and the empty ones too low, so the real gap may be much wider than r²SCAN's, as it was by 1.5 to 2 eV in our tests of three dioxides.", "r²SCAN can choose the wrong magnetic order, or give one to a crystal that really has none."], "caution": "The crystal's structure or ground state is in some doubt; see the notes after the results.", "values": {"band_gap_eV": 2.74, "gap_type": "indirect", "valence_top_at": "Γ", "conduction_bottom_at": "zone-boundary point k = (1, 0, 0.5)", "least_direct_gap_eV": 2.83, "least_direct_gap_at": "Γ", "band_gap_with_spin_orbit_eV": null}, "structure": {"cell": {"a": 7.931, "b": 5.336, "c": 7.631, "beta": 89.8}, "sites": [["Ca", "2a", 0, 0, 0], ["Pu", "2c", 0, 0, 0.5], ["P", "4i", 0.3755, 0, 0.7486], ["O", "4i", 0.27, 0, 0.5771], ["O", "4i", 0.2801, 0, 0.9178], ["O", "8j", 0.0132, 0.26, 0.2634]], "relaxed_in": "r²SCAN", "starting_structure": "a calculated one from the Open Quantum Materials Database"}, "ground_state": {"method": "r²SCAN", "program": "dft", "energy_above_hull_meV_per_atom": 67, "band_gap_eV": 1.26, "magnetic_order": "ferromagnetic", "kind_of_order_is_decided_in_this_method": false}, "notes_on_the_results": {"notes": ["Both edges belong to the majority spin.", "The remaining notes are on the crystal's structure and ground state.", "The crystal lies 67 meV per atom above another structure of this formula, one from Alexandria in space group I-4m2.", "The ground state's moments on plutonium are the spins alone, without the orbital moments that spin–orbit coupling brings. The real moments on plutonium, and their order, may be quite different, or they may vanish.", "The magnetic order is undecided, since the states that were compared may fill their orbitals differently."]}, "run_times": {"this_property": ["HSE06 single point with band energies (12 atoms, 48 k-points, bands at 4 k-points, spin-polarised): 2.1 min on 16 vCPUs (AMD EPYC).", "PBEsol+U single point, 2 runs (12 atoms, 18 k-points, spin-polarised): 10 to 17 s each on 4 vCPUs (Intel Xeon).", "PBEsol+U search for the lowest filling of the orbitals (12 atoms, 18 k-points, spin-polarised, light settings): 41 s on 4 vCPUs (Intel Xeon).", "HSE06 single point with band energies, with its SCF unconverged, 2 runs (12 atoms, 48 k-points, bands at 4 k-points, spin-polarised): 34 to 69 s each on 16 vCPUs (AMD EPYC).", "Together these used 65 vCPU-minutes."]}}